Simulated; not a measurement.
{"formula": "Dy3Ni6Al2", "space_group": "Im-3m", "property": "electric field gradients and quadrupole couplings", "method": {"name": "r²SCAN", "program": "our DFT code", "known_error": "In our tests on 74 crystals, 83 quadrupole couplings of various elements lay typically 10% from the measured ones, and within 25% four times in five, though small ones can be far off."}, "notes": ["The gradients are for atoms at rest. Vzz is the tensor's principal value of largest size. A coupling is the size of eQVzz/h, for the isotope's tabulated quadrupole moment Q (Stone, IAEA, INDC(NDS)-0833, 2021).", "The gradient at Ni is less sure than the known error says. In our repeats of gradients over 0.3 × 10²¹ V/m² that passed our other checks, our DFT code's and VASP's sizes differed by over a quarter at 17 of 48 sites of Ni and 12 of 44 of Ir, against 4% of all others.", "In our tests on five metals of lanthanides with 4f in the core, each relaxed in both codes, our DFT code's and VASP's gradients at atoms other than the lanthanide and Pt differed by up to a quarter, and small ones and their asymmetries by more.", "Any hyperfine field from the 4f moments of Dy is left out.", "The remaining notes are on the crystal's structure and ground state.", "Dy is calculated as trivalent, with its 4f electrons held in the core, so their moment and levels are left out. Its PAW file is pslibrary's, regenerated with an added f projector that was set by agreement with VASP."], "caution": "Some of these results are doubtful; see the notes after them.", "values": {"sites": {"Dy": {"Vzz_1e21_V_per_m2": null}, "Ni": {"Vzz_1e21_V_per_m2": -2.95, "asymmetry": 0.12, "isotope": "61Ni", "quadrupole_coupling_size_MHz": 11.6, "highest_NQR_line_MHz": 5.8}, "Al": {"Vzz_1e21_V_per_m2": 2.04, "asymmetry": 0.0, "Vzz_axis": "along ⟨111⟩", "isotope": "27Al", "quadrupole_coupling_size_MHz": 7.22, "highest_NQR_line_MHz": 2.17}}}, "structure": {"cell": {"a": 8.849}, "sites": [["Dy", "12e", 0.2942, 0, 0], ["Ni", "24h", 0, 0.334, 0.334], ["Al", "8c", 0.25, 0.25, 0.25]], "relaxed_in": "r²SCAN", "starting_structure": "a measured one from the Crystallography Open Database"}, "ground_state": {"method": "r²SCAN", "program": "our DFT code", "energy_above_hull_meV_per_atom": 0, "magnetic_order_without_4f_moments": "none"}, "notes_on_the_results": {"notes": ["In 10²¹ V/m², Vzz comes out as +13.0 (asymmetry 0.00) at Dy. That isn't given as a value, since the 4f electrons are frozen as a round shell, which leaves out their own gradient.", "Among the atoms of Al, Vzz lies along 4 different directions.", "By Löwdin's projections, Al's p orbital along the axis of Vzz holds 0.85 electrons, and the two across it 0.86 each on average. These counts move charge from anions to cations, so they compare only between sites with like neighbours, and to about 0.03 electron. In our tests an imbalance of under 0.2 electron followed the gradient poorly.", "At Ni, a coarser mesh of k-points may change the gradient by up to a quarter, or by 0.04 × 10²¹ V/m² where it is small."]}, "run_times": {"this_property": ["Our DFT code, r²SCAN single point with electric field gradients (22 atoms, 500 k-points): 20 s on 16 vCPUs (AMD EPYC).", "Our DFT code, r²SCAN single point with electric field gradients (22 atoms, 7×7×7 k-mesh): 31 s on 4 vCPUs (AMD EPYC).", "Our DFT code, r²SCAN single point (22 atoms, 7×7×7 k-mesh): 49 s on 4 vCPUs (AMD EPYC).", "Together these used 11 vCPU-minutes."]}}